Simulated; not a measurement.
{"material": "Hf0.5Zr0.5O2 with La on 12.5% of the cation sites and compensating vacancies on 3.12% of the O sites, as a (001) film at +2% biaxial strain", "series": ["Hf0.5Zr0.5O2 with 2n La on cation sites and n anion vacancies, in a cell of 32 formula units, as a (001) film at +2% strain: the number n changes", "Hf0.5Zr0.5O2 with 4 X on cation sites and 2 anion vacancies, in a cell of 32 formula units, as a (001) film at +2% strain: the element X changes", "Hf0.5Zr0.5O2 with 4 La on cation sites and 2 anion vacancies, in a cell of 32 formula units, as a (001) film: the strain changes", "Fluorite oxides with 4 La on cation sites and 2 anion vacancies, in a cell of 32 formula units, as a (001) film at +2% strain: the host changes"], "method": "Plane-wave PAW DFT in our DFT code, with static nuclei, in a neutral periodic cell of 32 formula units, Hf14Zr14La4O62. Structures were searched with the learned potential PET-MAD, which also proposed the steps, and relaxed on r²SCAN+rVV10's forces at the k-point (¼, ¼, ¼). Values in r²SCAN, PBEsol and LDA are each relaxed again in that functional, on its own lattice, and HSE06's are single points on the r²SCAN+rVV10 structures. Energies, gaps and charges are taken on four k-points that include Γ, after a search for lower electronic states, which also tries spin in the main method, and in the others if the gap is narrow. A gap is between the last filled and the first empty level there, a defect's included. The smooth cutoff is centred at 570 eV, or 510 eV in HSE06. The film is a bulk cell with no surfaces, whose plane is held at this strain from the same composition's stress-free polar phase (positive is tensile). It can stretch and shear out of that plane. The polar phase's long axis is a, its polar and spacer layers alternate along b, and its polar axis is c. Space groups are those of the pure oxides. The starting state was tested for a plateau by relaxing its atoms further, towards 0.001 eV/Å, and then its cell if they moved, and any fall of over 0.5 meV per formula unit was kept. The reversed states and any minimum on a route weren't tested so. The cations are in one fixed quasi-random arrangement. Coordinations are Hoppe's effective ones, with their weighted bond lengths. The dopants' and vacancies' sites aren't searched again in the reversed state, so it can differ in energy. Uniform reversal is a climbing elastic band on which the rows of anions along c are held in step, as is the ions' net shift along a and b. The atoms are otherwise free. A barrier is its top over the starting state. That top wasn't tested for a second unstable direction, so a lower way may lie beside it. The polarisation is half the charge that a reversal moves along c, by Berry phases. Those phases, and the images' and the reversed state's energies, are at (¼, ¼, ¼). The steepest slope is the field along c at which the band's own path would run downhill throughout. Nothing is relaxed in a field, so it only estimates the intrinsic coercive field. Real films switch by nuclei and moving walls, at lower fields. The free path holds no atoms, and its barrier depends on the cell's size. It was searched with PET-MAD, on which its way between the saddles rests. The other methods have only the saddle that is highest in the main one.", "known_errors": ["The checks against measurements give mean differences, for r²SCAN+rVV10 unless another method is named. Our marks were set beforehand. A value's is in brackets, and changes between compositions or stresses have to be within 50% of their size, with 80% going the right way.", "The polarisation by the tetragonal route, against spontaneous ones inferred from Y-doped HfO2 films: 12% off on 3 values (mark 20%). This met our marks.", "That polarisation, against √3 times the remanent one of (111) HfO2 films with Ce, Y or Zr: 2.1 times as large on 5 values (mark 20%); the changes are 46% off; 2 of 2 go the right way. This missed our marks. A remanent value counts only the part of a film that is polar and switches.", "The steepest slope of a uniform reversal's energy against its polarisation, on the route where it's least, against the coercive fields along c of (111) HfO2 films with Ce, Y or Zr: 7.7 times as large on 5 values (mark 50%). This missed our marks. Films switch by nuclei and moving walls.", "Barriers have no measured values. Other dopants weren't checked, nor the effects of vacancies or strain.", "VASP's r²SCAN+rVV10 differs by 4% on 22 barriers (of 74 meV per formula unit on average).", "In undoped crystals, on 24 barriers (of 106 meV per formula unit on average), the differences from the RPA are 5% for r²SCAN+rVV10, 7% for r²SCAN, 5% for PBEsol, 9% for LDA and 12% for HSE06.", "The free path is searched twice, the second time harder, and the lower sound one is kept. ", "Our DFT code warns that the Berry phases' mesh is coarse, but 2×2×4 k-points changed 15 polarisations by 0.3% at most.", "Another quasi-random arrangement of the dopants changed 48 uniform barriers by 11% on average, and 37 meV per formula unit at most."], "doubts": ["Some of these results are doubtful; see the notes after them."], "starting_state": {"r²SCAN+rVV10": {"a_b_c_A": [5.393, 5.214, 5.096], "angles_deg": [89.0, 90.4, 90.0], "volume_per_cation_site_A3": 35.82, "by_element": {"La": {"coordination": 7.1, "bond_A": 2.445, "bader_charge_e": 2.16}, "Hf": {"coordination": 6.4, "bond_A": 2.14, "bader_charge_e": 2.73}, "Zr": {"coordination": 6.1, "bond_A": 2.138, "bader_charge_e": 2.67}, "O": {"coordination": 3.1, "bond_A": 2.153, "bader_charge_e": -1.36}}, "mean_anion_shifts_from_fluorite_A": {"tetragonal_along_a": 0.336, "polar_along_c": 0.194, "antipolar_along_c": 0.204}, "mean_stress_in_the_plane_GPa": 6.6}, "gap_eV": {"r²SCAN+rVV10": 4.11, "HSE06": 5.22}}, "uniform_reversal": {"by the tetragonal structure": {"motion": "The threefold oxygens go back through their fluorite sites, and the same layers end polar.", "no_band_to_a_reversed_state": "In r²SCAN+rVV10 the reversed state relaxed to a structure nearer to the tetragonal phase. It ended 0.38 Å rms from the pure tetragonal phase, with 4 atoms over 0.7 Å from its sites, and 20% of the way to the monoclinic phase."}, "with the layers changing roles": {"motion": "The spacer layers turn polar as the polar ones turn into spacers. Halfway is the Pbcn structure, or the tetragonal one where the antipolar shift vanishes.", "no_band_to_a_reversed_state": "In r²SCAN+rVV10 the reversed state distorted past our own limits for counting it as that phase, or changed its variant. It ended 0.41 Å rms from the pure polar phase, with 7 atoms over 0.7 Å from its sites, and 46% of the way to the monoclinic phase."}, "across the cation planes": {"motion": "The threefold oxygens go on through a plane of cations, by the Pbcm structure. That moves charge the opposite way to the other two routes.", "barrier_meV_per_formula_unit": {"r²SCAN+rVV10": 168.0, "r²SCAN": 175.6, "LDA": 165.8, "HSE06": 191.4}, "polarisation_uC_per_cm2": {"r²SCAN+rVV10": 77.0, "r²SCAN": 79.2, "PBEsol": 78.2, "LDA": 76.7}, "steepest_slope_as_a_field_there_and_back_MV_per_cm": {"r²SCAN+rVV10": [15.9, 31.4], "r²SCAN": [15.2, 31.2]}, "reversed_state's_energy_meV_per_formula_unit": {"r²SCAN+rVV10": 48.7, "r²SCAN": 44.2, "PBEsol": 43.4, "LDA": 48.4}, "no_field": "In PBEsol and LDA the band takes another way, or is too irregular for one.", "r²SCAN+rVV10": {"anions'_mean_travel_against_the_cations_A": 0.872, "effective_charge_of_an_anion_over_that_travel_e": -2.04, "images": {"charge_switched_uC_per_cm2": [0.0, 6.4, 12.2, 20.2, 30.9, 43.6, 58.3, 74.3, 90.5, 102.3, 114.2, 125.4, 134.6, 141.1, 143.9, 148.1, 150.8, 153.9], "energy_meV_per_formula_unit": [0.0, 8.9, 30.1, 55.3, 87.8, 119.5, 143.3, 160.4, 168.0, 161.1, 137.5, 112.6, 99.5, 99.5, 106.9, 77.8, 56.3, 48.7], "largest_force_left_eV_per_A": 0.03}}, "top": {"r²SCAN+rVV10": {"a_b_c_A": [5.393, 5.214, 5.002], "angles_deg": [89.3, 91.2, 90.0], "volume_per_cation_site_A3": 35.16, "by_element": {"La": {"coordination": 7.3, "bond_A": 2.448, "bader_charge_e": 2.15}, "Hf": {"coordination": 6.0, "bond_A": 2.121, "bader_charge_e": 2.7}, "Zr": {"coordination": 6.1, "bond_A": 2.144, "bader_charge_e": 2.67}, "O": {"coordination": 3.0, "bond_A": 2.142, "bader_charge_e": -1.35}}, "mean_anion_shifts_from_fluorite_A": {"tetragonal_along_a": 0.354, "polar_along_c": 0.689, "antipolar_along_c": 0.686}, "mean_stress_in_the_plane_GPa": 5.7}, "gap_eV": {"r²SCAN+rVV10": 3.57, "HSE06": 4.64}}}}, "lowest_free_path_found": {"search": "PET-MAD relaxed 2 paths, towards 1 reversed state. The one that was kept, by its r²SCAN+rVV10 top, began as the route across the cation planes, taken by single rows of oxygen. It has 11 high summits in PET-MAD, of which r²SCAN+rVV10 refined 1.", "barrier_meV_per_formula_unit": null}, "changes": {"from": "Hf0.5Zr0.5O2 with La on 12.5% of the cation sites and compensating vacancies on 3.12% of the O sites, as a (001) film at 0% biaxial strain", "the barrier to uniform reversal across the cation planes, in meV per formula unit": {"r²SCAN+rVV10": -9.9, "r²SCAN": -5.5, "LDA": -14.2, "HSE06": -4.1, "methods_agree_on_the_sign": "yes among these, but there is no value in PBEsol", "note": "The other case's record lists a doubt on this."}, "the polarisation that reverses across the cation planes, in μC/cm²": {"r²SCAN+rVV10": 3.5, "r²SCAN": 5.0, "PBEsol": 3.8, "LDA": 0.5, "methods_agree_on_the_sign": "yes", "note": "The other case's record lists a doubt on this."}}, "r²SCAN+rVV10_structure_at_the_top_across_the_cation_planes": {"cell_A": [[10.786, 0.0, 0.0], [0.0, 10.428, 0.0], [-0.204, 0.124, 10.002]], "fractional_positions": {"La": "0.9942 0.9983 0.9780; 0.2503 0.4947 0.2138; 0.5037 0.4949 0.4585; 0.4936 0.7493 0.7187", "Hf": "0.0140 0.0083 0.4747; 0.9849 0.2399 0.7053; 0.0255 0.5109 0.4659; 0.9868 0.7361 0.2098; 0.2559 0.2240 0.4596; 0.2576 0.7391 0.4689; 0.4925 0.2449 0.2023; 0.4739 0.2484 0.7357; 0.5180 0.5179 0.9846; 0.4898 0.7511 0.2101; 0.7438 0.9936 0.7244; 0.7617 0.2379 0.9696; 0.7870 0.2611 0.4601; 0.7655 0.7274 0.9565", "Zr": "0.9832 0.2478 0.2184; 0.0102 0.5139 0.9759; 0.9835 0.7278 0.7212; 0.2353 0.0116 0.2026; 0.2104 0.9928 0.7394; 0.2549 0.2393 0.9587; 0.2322 0.5159 0.7276; 0.2691 0.7496 0.9697; 0.5212 0.0138 0.9488; 0.5104 0.0040 0.4591; 0.7388 0.0188 0.2325; 0.7375 0.5147 0.2314; 0.7375 0.5063 0.6984; 0.7675 0.7401 0.4680", "O": "0.1290 0.1706 0.0996; 0.1206 0.1414 0.3435; 0.1266 0.1415 0.5965; 0.1152 0.1544 0.8389; 0.0446 0.4262 0.2397; 0.1971 0.4110 0.4796; 0.0579 0.4168 0.7124; 0.1749 0.4164 0.9790; 0.1211 0.6541 0.0928; 0.1190 0.6561 0.3493; 0.1171 0.6457 0.5955; 0.1234 0.6418 0.8463; 0.0613 0.9155 0.2227; 0.1822 0.9158 0.5112; 0.0383 0.9180 0.7337; 0.2025 0.9340 0.9720; 0.3743 0.1154 0.0929; 0.3565 0.0796 0.3487; 0.4205 0.1685 0.5679; 0.3670 0.1039 0.8386; 0.3697 0.3245 0.3312; 0.3130 0.3380 0.7704; 0.4154 0.3480 0.0357; 0.3861 0.6236 0.0871; 0.3798 0.6450 0.3379; 0.3476 0.6079 0.5902; 0.3757 0.5890 0.8494; 0.3132 0.8411 0.2064; 0.4204 0.8481 0.5038; 0.2896 0.8239 0.7674; 0.4540 0.8409 0.9907; 0.6213 0.1359 0.0890; 0.6235 0.1647 0.3616; 0.6241 0.1711 0.8315; 0.5615 0.4303 0.2195; 0.7112 0.4356 0.4591; 0.5572 0.4101 0.6862; 0.6712 0.4020 0.9838; 0.6266 0.6543 0.0906; 0.6324 0.6650 0.3355; 0.6422 0.6467 0.5882; 0.6354 0.6159 0.8466; 0.5632 0.9274 0.2712; 0.6854 0.9289 0.5208; 0.5547 0.9682 0.7369; 0.6996 0.9197 0.9522; 0.8559 0.1210 0.1073; 0.8776 0.1029 0.3499; 0.8714 0.0986 0.5944; 0.8598 0.1238 0.8376; 0.8072 0.3311 0.2555; 0.9612 0.3220 0.4766; 0.8064 0.3259 0.6803; 0.9262 0.3379 0.9982; 0.8639 0.5965 0.0949; 0.8806 0.6143 0.3423; 0.8800 0.6023 0.5865; 0.8743 0.5857 0.8357; 0.8140 0.8464 0.2191; 0.9324 0.8379 0.4880; 0.8003 0.8133 0.7404; 0.9430 0.7878 0.9714"}}, "notes_on_the_results": {"doubts": ["The cell that is listed as the polar phase is strongly distorted, and lies 31% of the way to the tetragonal phase. The other energies count from it.", "On the route across the cation planes, in r²SCAN+rVV10, r²SCAN, PBEsol and LDA, an atom ends on another site than its own, as when it fills a vacancy. That hop is part of the route's energies and of the charge that it moves.", "In PBEsol the band across the cation planes settled on another way than in r²SCAN+rVV10, so its top (164.6 meV per formula unit) isn't counted as this route's barrier.", "The structure found as the free path's top lies no higher than an end of its path in r²SCAN+rVV10 (31.8 meV per formula unit), so no barrier is given.", "r²SCAN+rVV10 found no saddle near the free path's top, which was only relaxed across PET-MAD's path, and wasn't relaxed in other functionals.", "The free path's top lies at 5.73 eV a cell in PET-MAD and 1.01 in r²SCAN+rVV10, where an atom has moved 0.70 Å from the path. So the search is a poor guide here, and it wasn't tested that this saddle still joins the two states."]}, "run_times": ["tighter r²SCAN+rVV10 relaxations of the phases in our DFT code, 6 runs (94 atoms): 84 to 232 s each on 8 vCPUs (AMD EPYC 9755, Intel Xeon).", "one route's r²SCAN+rVV10 relaxations and elastic bands in our DFT code, with starts and steps from PET-MAD, 3 runs (94 atoms): 525 to 1,343 s each on 8 vCPUs (AMD EPYC 9755).", "a search for paths with PET-MAD, and its r²SCAN+rVV10 saddles in our DFT code, 2 runs (94 atoms): 1,041 to 1,311 s each on 16 vCPUs (AMD EPYC 9755, Intel Xeon 6975P-C).", "r²SCAN+rVV10 single points in our DFT code, with a search for lower electronic states and Bader charges (94 atoms): 1,739 s on 8 vCPUs (AMD EPYC 9755).", "the phases, bands and saddle relaxed again in r²SCAN, in our DFT code, with steps from PET-MAD (94 atoms): 1,646 s on 8 vCPUs (AMD EPYC 9755).", "tighter r²SCAN relaxations of the phases in our DFT code (94 atoms): 431 s on 8 vCPUs (AMD EPYC 9755).", "r²SCAN single points in our DFT code, with a search for lower electronic states (94 atoms): 610 s on 8 vCPUs (AMD EPYC 9755).", "the phases, bands and saddle relaxed again in PBEsol, in our DFT code, with steps from PET-MAD (94 atoms): 1,970 s on 8 vCPUs (AMD EPYC 9755).", "tighter PBEsol relaxations of the phases in our DFT code (94 atoms): 279 s on 8 vCPUs (AMD EPYC 9755).", "PBEsol single points in our DFT code, with a search for lower electronic states (94 atoms): 194 s on 8 vCPUs (AMD EPYC 9755).", "the phases, bands and saddle relaxed again in LDA, in our DFT code, with steps from PET-MAD (94 atoms): 1,559 s on 8 vCPUs (AMD EPYC 9755).", "tighter LDA relaxations of the phases in our DFT code (94 atoms): 266 s on 8 vCPUs (AMD EPYC 9755).", "LDA single points in our DFT code, with a search for lower electronic states (94 atoms): 185 s on 8 vCPUs (AMD EPYC 9755).", "HSE06 single points in our DFT code, with a search for lower electronic states (94 atoms): 62 s on one H100.", "r²SCAN+rVV10 single points in our DFT code, with a search for lower electronic states and Berry phases (94 atoms): 1,015 s on 8 vCPUs (AMD EPYC 9755).", "r²SCAN single points in our DFT code, with a search for lower electronic states and Berry phases (94 atoms): 1,067 s on 8 vCPUs (AMD EPYC 9755).", "PBEsol single points in our DFT code, with a search for lower electronic states and Berry phases (94 atoms): 556 s on 8 vCPUs (AMD EPYC 9755).", "LDA single points in our DFT code, with a search for lower electronic states and Berry phases (94 atoms): 331 s on 8 vCPUs (AMD EPYC 9755)."]}